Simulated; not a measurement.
{"formula": "VSe2", "space_group": "P-3m1", "property": "phonon spectrum", "method": {"name": "harmonic phonons by finite displacements in r²SCAN+rVV10", "program": "Our DFT code for the forces and phonopy 4.13 for the interpolation, with our own scripts for the force constants and sums", "known_error": "In our tests of r²SCAN, 11 of 136 crystals with a measured structure had an imaginary mode, and in 7 crystals whose lowest mode was at 20i to 73i cm⁻¹, VASP's lay within 9 cm⁻¹ of it."}, "notes": ["The force constants are from frozen waves at 4 distinct wavevectors, on a superlattice that is at least 6 Å across. The softest waves were calculated again with more k-points.", "The electrons are smeared by 0.15 eV, which weakens any anomaly that comes from the Fermi surface.", "The zone's boundary is listed only where a wave doubles the cell.", "The k-points can move a metal's low modes far: in our tests a denser mesh raised one by half in one metal, and made a large imaginary one real in another.", "The spectrum is that of this magnetic state, and weak moments that the real metal lacks could hide an instability.", "The dispersion's lines are in the reciprocal axes of the conventional cell, and run from Γ up to the wave that doubles the primitive cell. A point with * is interpolated, which is least sure for the lowest branches, and can make a real mode imaginary. On a superlattice under 10 Å across, a low mode with * can be off by half or more, as one was in our test of HfVGe.", "A negative frequency is an imaginary one.", "The remaining notes are on the crystal's structure and ground state.", "Without a U, r²SCAN+rVV10 can turn an insulating sulfide or selenide with moments into a metal, as r²SCAN did GaV₄S₈ in our tests, though most such metals had no gap in HSE06 either.", "r²SCAN+rVV10 can give a metal moments that are too large, or that the real one lacks, and can choose the wrong order."], "caution": "Some of these results are doubtful; see the notes after them.", "structure": {"cell": {"a": 3.407, "c": 6.127}, "sites": [["V", "1a", 0, 0, 0], ["Se", "2d", "1/3", "2/3", 0.2498]], "relaxed_in": "r²SCAN+rVV10", "starting_structure": "a calculated one from the Materials Project"}, "values": {"has_imaginary_modes": true, "most_imaginary_frequency_cm-1": -21, "most_imaginary_at": "M", "highest_frequency_cm-1": 319, "optical_frequencies_at_gamma_cm-1": [129, 129, 162, 162, 206, 315], "frequencies_at_zone_boundary_cm-1": {"M": [-21, 93, 112, 149, 150, 179, 194, 216, 277], "L": [-6, 86, 102, 152, 154, 177, 197, 215, 276], "A": [29, 29, 46, 130, 130, 163, 163, 198, 319]}, "dispersion_cm-1": {"(ζ, 0, 0)": {"ζ = 0": [0, 0, 0, 129, 129, 162, 162, 206, 315], "ζ = 1/8*": [34, 45, 59, 129, 138, 153, 161, 218, 305], "ζ = 1/4*": [68, 78, 78, 133, 150, 157, 165, 233, 283], "ζ = 3/8*": [43, 91, 98, 142, 153, 174, 184, 225, 275], "ζ = 1/2": [-21, 93, 112, 149, 150, 179, 194, 216, 277]}, "(ζ, ζ, 0)": {"ζ = 0": [0, 0, 0, 129, 129, 162, 162, 206, 315], "ζ = 1/6*": [76, 76, 88, 138, 144, 158, 178, 239, 272], "ζ = 1/4*": [54, 81, 105, 151, 156, 177, 200, 244, 244], "ζ = 1/3*": [59, 59, 113, 169, 169, 170, 221, 232, 232], "ζ = 1/2": [-21, 93, 112, 149, 150, 179, 194, 216, 277]}, "(0, 0, ζ)": {"ζ = 0": [0, 0, 0, 129, 129, 162, 162, 206, 315], "ζ = 1/8*": [11, 11, 17, 129, 129, 162, 162, 205, 315], "ζ = 1/4*": [21, 21, 32, 130, 130, 162, 162, 202, 317], "ζ = 3/8*": [27, 27, 43, 130, 130, 163, 163, 199, 319], "ζ = 1/2": [29, 29, 46, 130, 130, 163, 163, 198, 319]}}, "density_of_states": {"bin_width_cm-1": 20, "percent_of_modes": [1, 3, 7, 8, 10, 4, 5, 19, 11, 7, 5, 8, 3, 6, 2, 1], "percent_imaginary": 0.3}, "mean_frequency_cm-1": null, "zero_point_energy_meV_per_atom": null, "vibrational_entropy_J_per_K_mol_atoms": null, "isochoric_heat_capacity_J_per_K_mol_atoms": null}, "ground_state": {"method": "r²SCAN+rVV10", "program": "our DFT code", "energy_above_hull_meV_per_atom": 11, "magnetic_order": "ferromagnetic", "kind_of_order_is_decided_in_this_method": false}, "notes_on_the_results": {"notes": ["There are imaginary modes at 2 of the 4 wavevectors that were calculated. The lowest calculated mode is 21i cm⁻¹ at M. It has 60% of its kinetic energy on V and 40% on Se. V moves furthest. So in r²SCAN the crystal would distort at 0 K, but that functional can invent such a mode in a magnetic metal. In our test it gave a stable ferromagnet (hcp Co) a mode of about 250i cm⁻¹ in two codes, where PBEsol has a real one at 266 cm⁻¹.", "The sums over the modes don't count as values, since they need every mode to be real. With every imaginary mode, which is 0.3% of all, taken as a real one of the same size, the sums over the zone give a mean frequency of 152 cm⁻¹, a zero-point energy of 28.2 meV per atom, and at 298 K an entropy of 36.8 and a heat capacity of 23.7 J/(K·mol of atoms). The lowest gap in the spectrum runs from 119 to 129 cm⁻¹.", "The forces are those of its calculated ferromagnetic order at 0 K.", "The remaining notes are on the crystal's structure and ground state.", "Another structure of this formula, one built by analogy with a form of TaSe₂, in space group R3m, lies 5 meV per atom below the crystal.", "The magnetic order is undecided, since the lowest states are too close to rank with confidence."]}, "run_times": {"this_property": ["Our DFT code, r²SCAN+rVV10 single point, 28 runs (spin-polarised): from 84 s (3 atoms, 2,592 k-points) to 12 min (6 atoms, 3,456 k-points) on 16 vCPUs (AMD EPYC), summing to 2.6 h.", "phonopy, phonon spectrum and thermal properties from given force constants (3 atoms): 1 s on 4 vCPUs (Intel Xeon).", "phonopy, phonon density of states from given force constants (3 atoms): 1 s on 4 vCPUs (Intel Xeon).", "phonopy, phonon dispersion from given force constants (3 atoms): 1 s on 4 vCPUs (Intel Xeon).", "Together these used 42 vCPU-hours."]}}